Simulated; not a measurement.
{"formula": "CsMnSe2", "space_group": "Immm", "property": "relaxed structure and formation energy", "method": {"name": "r²SCAN+rVV10", "program": "dft"}, "notes": ["The hull is built from a list of measured and predicted phases of these elements, in the same method. Most of those were relaxed by a learned potential and then loosely by DFT, which in a few left the potential's cell as it was.", "In our tests the cohesive energies of 22 transition metals missed by 0.4 eV per atom on average, and a compound carries its elements' errors in proportion.", "A label such as Se1 counts that element's sites, in the structure's order.", "The formation energy is relative to bcc Cs, antiferromagnetic δ-Mn (lower in r²SCAN+rVV10 than its usual form) and trigonal Se.", "Its gap is called direct or indirect in the zone of the magnetic cell, which is twice as large as the crystal's primitive cell and folds its bands.", "r²SCAN+rVV10 can choose the wrong magnetic order, or give one to a crystal that really has none."], "caution": "Some of these results are doubtful; see the notes after them.", "structure": {"cell": {"a": 6.197, "b": 7.208, "c": 11.579}, "sites": [["Cs", "4i", 0, 0, 0.3219], ["Mn", "4e", 0.2602, 0, 0], ["Se", "4g", 0, 0.2468, 0], ["Se", "4j", 0.5, 0, 0.1627]], "relaxed_in": "r²SCAN+rVV10", "before_relaxation": {"source": "a calculated one from the Alexandria database", "space_group": "Imm2", "cell": {"a": 7.413, "b": 12.763, "c": 5.648}, "sites": [["Cs", "4d", 0, 0.3274, 0], ["Mn", "2a", 0, 0, 0.2395], ["Mn", "2a", 0, 0, 0.7436], ["Se", "4c", 0.2547, 0, 0.9809], ["Se", "4d", 0, 0.1471, 0.5006]]}}, "values": {"formation_energy_eV_per_atom": -1.06, "energy_above_hull_meV_per_atom": 79, "cohesive_energy_eV_per_atom": 3.47, "band_gap_eV": 0.29, "gap_is_direct": false, "least_direct_gap_eV": 0.31, "density_g_per_cm3": 4.44, "volume_Å3_per_atom": 32.32, "magnetic_order": "antiferromagnetic", "kind_of_order_is_decided_in_this_method": true, "net_moment_μB_per_formula_unit": 0.0, "dimensions_of_bonding": 3, "is_polar": false, "nearest_neighbours_Å": {"Mn–Se": 2.4, "Cs–Se": 3.61}, "neighbours": {"Cs": "10 Se (4 at 3.61, 2 at 4.13 and 4 at 4.15 Å), 2 Mn at 4.06 Å and 1 Cs at 4.12 Å", "Mn": "4 Se at 2.40 Å and 1 Mn at 2.97 Å [MnSe₄ tetrahedron, angles 96 to 115°]", "Se1": "2 Mn at 2.40 Å (84° apart) and 6 Cs (2 at 4.13 and 4 at 4.15 Å)", "Se2": "2 Mn at 2.40 Å (77° apart) and 4 Cs at 3.61 Å"}, "lowest_mixture_of_other_formulas": [{"formula": "Cs2Mn3Se4", "space_group": "Ibam", "share_of_atoms": 0.75, "formation_energy_eV_per_atom": -1.233, "structure_is_from": "the Materials Project"}, {"formula": "Cs2Se5", "space_group": "P2_12_12_1", "share_of_atoms": 0.146, "formation_energy_eV_per_atom": -0.75, "structure_is_from": "the Materials Project"}, {"formula": "Cs2Se3", "space_group": "Cmc2_1", "share_of_atoms": 0.104, "formation_energy_eV_per_atom": -1.013, "structure_is_from": "the Materials Project"}], "energy_above_that_mixture_meV_per_atom": 79}, "notes_on_the_results": {"notes": ["DFT reaches this structure both by itself and after a learned potential has taken the relaxation's first steps. No distortion of lower symmetry was looked for, except any that an order of spins or orbitals brings, so the crystal may be unstable against one.", "The crystal's relaxation began in space group Imm2 with 8 atoms in the primitive cell, and ended within 0.03 Å of the higher symmetry of space group Immm.", "Through its 4 Se, Mn shares edges with 2 Mn. That count leaves out Cs.", "Another structure of this formula, one from Alexandria in space group P-1, lies 3 meV per atom below the crystal, which counts as a tie, and its volume is about 4% larger.", "In its magnetic order, a distortion strains the crystal by up to 0.2%, which is averaged out in the structure that is given.", "Calculated moments can open a gap as narrow as this crystal's in one that is really a metal, as r²SCAN's do in TaSe₂, though a real gap may also be wider."], "on_the_method": {"known_error": "On compounds with a large volume per atom in our tests, it missed measured formation enthalpies by 0.06 eV per atom and volumes by 1.7% on average. Its competing phases and elements may have used any of our builds. Put on one zero, their energies agreed within 0.13 meV per atom in nine of ten, but about one magnetic run in fifty ended in another state."}}, "run_times": {"relaxation_and_ground_state": ["The learned potential PET-OMat, first guess at the structure, which DFT may not use (8 atoms): 12 s on 4 vCPUs (AMD EPYC).", "r²SCAN+rVV10 single point, 8 runs (8 atoms, spin-polarised): from 16 s (32 k-points) to 34 s (135 k-points, light settings) on 4 vCPUs (Intel Xeon), summing to 3.0 min.", "r²SCAN+rVV10 single point, 16 runs (spin-polarised): from 7 s (8 atoms, 180 k-points, light settings) to 31 s (16 atoms, 90 k-points, light settings) on 16 vCPUs, summing to 5.2 min.", "r²SCAN+rVV10 relaxation, 7 runs (spin-polarised): from 14 s (8 atoms, 72 k-points, 2 steps) to 73 s (16 atoms, 180 k-points, 4 steps) on 16 vCPUs (Intel Xeon), summing to 5.0 min.", "r²SCAN+rVV10 single point with band energies, 3 runs (16 atoms, 75 k-points, spin-polarised): from 29 s (bands at 15 k-points) to 83 s (bands at 107 k-points) on 16 vCPUs (Intel Xeon), summing to 2.6 min.", "Together these used 3.6 vCPU-hours."]}}